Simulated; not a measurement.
{"formula": "HgSe", "space_group": "Fm-3m", "property": "band gap", "method": {"name": "HSE06, without phonons or spin–orbit coupling", "program": "dft", "known_error": "In our tests HSE06 closed several narrow gaps, of up to 0.3 eV, and an optical one of 0.75 eV. A zero can also be false where the real crystal has a lower symmetry."}, "notes": ["The calculation keeps the crystal's symmetry, so it could miss a gap that needs orbitals or charges to order, or atoms to pair.", "The remaining notes are on the crystal's structure and ground state.", "A real form can lie above another if it is made at high pressure or temperature. DFT can also misrank two forms, as r²SCAN puts rutile above anatase, and hcp Co above bcc."], "values": {"band_gap_eV": 0.0, "band_gap_with_spin_orbit_eV": null}, "measured": ["Measured on HgSe (F-43m): band gap 0.0 eV (zero-gap material)."], "structure": {"cell": {"a": 5.738}, "sites": [["Hg", "4a", 0, 0, 0], ["Se", "4b", 0.5, 0.5, 0.5]], "relaxed_in": "r²SCAN", "starting_structure": "a calculated one from the Materials Project"}, "ground_state": {"method": "r²SCAN", "program": "dft", "energy_above_hull_meV_per_atom": 144, "band_gap_eV": 0.0, "band_gap_with_spin_orbit_eV": 0.0, "magnetic_order": "none"}, "notes_on_the_results": {"notes": ["HSE06 with spin–orbit coupling wasn't run, since so plain a metal would have no gap with it either.", "The remaining notes are on the crystal's structure and ground state.", "The crystal lies 144 meV per atom above another structure of this formula, one from the Materials Project in space group P3_221."]}, "run_times": {"this_property": ["HSE06 single point with band energies (2 atoms, 7×7×7 k-mesh, bands at 2 k-points): 12 s on 16 vCPUs (AMD EPYC)."]}}